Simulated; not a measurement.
{"formula": "ScUO4", "space_group": "P2_1/c", "property": "relaxed structure and formation energy", "method": {"name": "r²SCAN+U (U = 1 eV on uranium)", "program": "dft", "known_error": "On oxides and halides of Ce and uranium in our tests, it missed measured formation enthalpies by 0.04 eV per atom on average."}, "notes": ["A learned potential took the relaxation's first steps, and DFT finished it. No distortion of lower symmetry was looked for, except any that an order of spins or orbitals brings, so the crystal may be unstable against one.", "The values with spin–orbit coupling rest on a further run, with no atom moved and the spins started along c. All the others leave it out.", "The hull is built from a list of measured and predicted phases of these elements, in the same method. Most of those were relaxed by a learned potential and then loosely by DFT, which in a few left the potential's cell as it was.", "The energies of the metals with a U, and of O₂, F₂ and Cl₂, each have a shift that is fitted to measured formation enthalpies.", "A label such as O1 counts that element's sites, in the structure's order.", "The moments on uranium are the spins alone, without the orbital moment, which opposes the spin and is usually as large or larger. The real moments on uranium, and their order, may be quite different, or they may vanish.", "Uranium has no stable isotope, so this crystal is radioactive.", "Its gap is called direct or indirect in the zone of the magnetic cell, which is twice as large as the crystal's primitive cell and folds its bands.", "The formation energy isn't corrected for spin–orbit coupling.", "In our tests on UO₂, CeO₂ and CeF₃, the gap in r²SCAN+U was about 1 to 3 eV too narrow (against the measured gaps in Chen and Kaltsoyannis, J. Phys. Chem. C 126, 11426, 2022; Lukens et al., Chemical Science, 2023; and Itoh et al., Journal of Luminescence, 2009).", "With spin–orbit coupling a gap in r²SCAN+U is usually too narrow, so it needn't be nearer the real one than the gap without.", "r²SCAN+U can choose the wrong magnetic order, or give one to a crystal that really has none."], "caution": "Some of these results are doubtful; see the notes after them.", "values": {"formation_energy_eV_per_atom": -3.679, "energy_above_hull_meV_per_atom": 13, "band_gap_eV": 2.25, "gap_is_direct": true, "least_direct_gap_eV": 2.25, "density_g_per_cm3": 7.03, "volume_Å3_per_atom": 13.66, "magnetic_order": "antiferromagnetic", "kind_of_order_is_decided_in_this_method": true, "net_moment_μB_per_formula_unit": 0.0, "band_gap_with_spin_orbit_eV": 2.02, "dimensions_of_bonding": 3, "is_polar": false, "nearest_neighbours_Å": {"Sc–O": 2.08, "U–O": 2.1}, "neighbours": {"Sc": "6 O (2 at 2.08, 2 at 2.16 and 2 at 2.18 Å) [ScO₆ octahedron, angles 78 to 102°]", "U": "6 O (2 at 2.10, 2 at 2.17 and 2 at 2.19 Å) [UO₆ octahedron, angles 77 to 103°]", "O1": "1 U at 2.10 Å and 2 Sc at 2.16 and 2.18 Å", "O2": "1 Sc at 2.08 Å and 2 U at 2.17 and 2.19 Å"}, "shortest_distances_of_other_pairs_Å": {"Sc–U": 3.33, "Sc–Sc": 3.92, "U–U": 3.92}, "lowest_mixture_of_other_formulas": [{"formula": "U2O5", "space_group": "C2/c", "share_of_atoms": 0.583, "formation_energy_eV_per_atom": -3.477, "structure_is_by_analogy": true}, {"formula": "Sc2O3", "space_group": "Ia-3", "share_of_atoms": 0.417, "formation_energy_eV_per_atom": -3.946, "structure_is_from": "the Materials Project"}], "energy_above_that_mixture_meV_per_atom": -7}, "structure": {"cell": {"a": 5.889, "b": 4.974, "c": 6.049, "beta": 112.28}, "sites": [["Sc", "2a", 0, 0, 0], ["U", "2d", 0.5, 0, 0.5], ["O", "4e", 0.158, 0.1921, 0.3454], ["O", "4e", 0.3412, 0.6859, 0.6465]], "relaxed_in": "r²SCAN+U (U = 1 eV on uranium)", "before_relaxation": {"source": "a guess, made by putting other elements into another crystal's structure, and relaxing or resizing it with learned potentials", "space_group": "P2_1/c", "cell": {"a": 5.89, "b": 4.999, "c": 6.02, "beta": 112.36}, "sites": [["Sc", "2a", 0, 0, 0], ["U", "2d", 0.5, 0, 0.5], ["O", "4e", 0.1589, 0.1928, 0.3463], ["O", "4e", 0.3419, 0.6878, 0.6483]]}}, "notes_on_the_results": {"notes": ["Through its 6 O, Sc shares edges with 2 U, and corners with 4 Sc (Sc–O–Sc 129°) and 4 U. Through its 6 O, U shares edges with 2 Sc, and corners with 4 Sc and 4 U (U–O–U 128°).", "The formation energy is relative to hcp Sc (ferromagnetic in r²SCAN, unlike the real metal; the moments lower that metal by about 40 meV per Sc atom), uranium's fitted energy and O₂'s fitted energy.", "The crystal lies 13 meV per atom above another structure of this formula, one from our own calculations in space group P2_1/c too but with its atoms arranged differently. That structure has a formation energy of −3.692 eV per atom and 13.2 Å³ per atom, and is listed with 24 atoms in its primitive cell. On its own mesh of k-points, that structure's gap is 2.3 eV in r²SCAN+U (a full calculation may find another magnetic order, and a gap that differs by about 1 eV).", "The relaxed crystal is itself among the listed phases, one built by analogy with a form of CuUO₄.", "Occupations of the f shells' natural orbitals, out of 1 for each spin, with U = 1 eV on uranium: U, majority 0.99, 0.28, 0.20, 0.18, 0.09, 0.08, 0.06 and minority 0.22, 0.16, 0.14, 0.08 × 2, 0.06, 0.01. These 5f orbitals are found without spin–orbit coupling, which would mix them, so the real states are combinations of them.", "The electrons with a U may settle in several states, and this is the lowest that a search found in this cell."]}, "run_times": {"relaxation_and_ground_state": ["The learned potential PET-OMat, first guess at the structure, which DFT may not use (12 atoms): 9 s on 4 vCPUs (AMD EPYC).", "r²SCAN+U single point, 17 runs: from 23 s (12 atoms, 60 k-points, light settings) to 2.6 min (24 atoms, 32 k-points, spin-polarised, light settings) on 4 vCPUs (Intel Xeon), summing to 21 min.", "r²SCAN+U single point, 4 runs (spin-polarised): from 33 s (24 atoms, 32 k-points, light settings) to 1.9 min (24 atoms, 120 k-points) on 16 vCPUs (Intel Xeon), summing to 4.6 min.", "r²SCAN+U search for the lowest filling of the orbitals, 2 runs (spin-polarised, light settings): 29 s (12 atoms, 20 k-points) and 48 s (24 atoms, 8 k-points) on 4 vCPUs (Intel Xeon).", "r²SCAN+U relaxation (12 atoms, 60 k-points, spin-polarised, 9 steps): 44 s on 16 vCPUs (AMD EPYC).", "r²SCAN+U single point with band energies, 3 runs (24 atoms, spin-polarised): from 32 s (24 k-points, bands at 12 k-points) to 2.0 min (120 k-points, bands at 92 k-points) on 16 vCPUs (Intel Xeon), summing to 4.4 min.", "r²SCAN+U+SOC single point with band energies, 2 runs (24 atoms, 24 k-points): 2.1 min (bands at 12 k-points) and 33 min (with a search for the band edges over many further k-points) on 16 vCPUs.", "Together these used 14 vCPU-hours."]}}